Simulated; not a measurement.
{"formula": "Ac2MgCrO6", "space_group": "P2_1/c", "property": "electric field gradients and quadrupole couplings", "method": {"name": "r²SCAN+U (U = 1 eV on Cr)", "program": "dft", "known_error": "In our tests on 74 crystals, none a known magnet or with a U, 83 quadrupole couplings lay typically 10% from the measured ones, but small ones can be far off, and in four salts with nearly degenerate d orbitals Fe's Mössbauer splittings were mostly 1.6 to 3 times too large."}, "notes": ["The gradients are for atoms at rest. Vzz is the tensor's principal value of largest size. A coupling is the size of eQVzz/h, for the isotope's tabulated quadrupole moment Q (Stone, IAEA, INDC(NDS)-0833, 2021). A site's number counts its element's sites in the structure's order.", "We haven't compared a gradient at Ac with measurement, so the known error doesn't cover it.", "The gradients are those of the magnetic state, whose order, uneven filling of the orbitals or slight distortion can give a site a gradient or an asymmetry that the structure's symmetry forbids. Where it makes a site's atoms differ, the largest is given. An NQR line leaves out the hyperfine field of that order, which would split it.", "The values leave out spin–orbit coupling.", "The remaining notes are on the crystal's structure and ground state.", "The crystal's structure is within 0.1 Å of space group C2/m.", "r²SCAN+U can choose the wrong magnetic order, or give one to a crystal that really has none."], "caution": "Some of these results are doubtful; see the notes after them.", "structure": {"cell": {"a": 5.623, "b": 5.596, "c": 9.628, "beta": 125.75}, "sites": [["Mg", "2a", 0, 0, 0], ["Cr", "2d", 0.5, 0, 0.5], ["Ac", "4e", 0.2513, 0.0004, 0.7501], ["O", "4e", 0.222, 0.0012, 0.2598], ["O", "4e", 0.2795, 0.7393, 0.0187], ["O", "4e", 0.2758, 0.2536, 0.021]], "relaxed_in": "r²SCAN+U (U = 1 eV on Cr)", "starting_structure": "a calculated one from the Alexandria database"}, "values": {"sites": {"Mg": {"Vzz_1e21_V_per_m2": -0.7, "asymmetry": 0.8, "Vzz_axis": "towards a neighbouring O", "isotope": "25Mg", "quadrupole_coupling_size_MHz": 3.35, "highest_NQR_line_MHz": 0.917}, "Cr": {"Vzz_1e21_V_per_m2": -9.19, "asymmetry": 0.11, "isotope": "53Cr", "quadrupole_coupling_size_MHz": 33.3, "highest_NQR_line_MHz": 16.7}, "Ac": {"Vzz_1e21_V_per_m2": -4.25, "asymmetry": 0.74}, "O1": {"Vzz_1e21_V_per_m2": -2.76, "asymmetry": 0.78, "isotope": "17O", "quadrupole_coupling_size_MHz": 1.71, "highest_NQR_line_MHz": 0.469}, "O2": {"Vzz_1e21_V_per_m2": -2.84, "asymmetry": 0.93, "isotope": "17O", "quadrupole_coupling_size_MHz": 1.76, "highest_NQR_line_MHz": 0.471}, "O3": {"Vzz_1e21_V_per_m2": 3.17, "asymmetry": 0.01, "isotope": "17O", "quadrupole_coupling_size_MHz": 1.96, "highest_NQR_line_MHz": 0.589}}}, "ground_state": {"method": "r²SCAN+U", "program": "dft", "energy_above_hull_meV_per_atom": 0, "magnetic_order": "ferromagnetic"}, "notes_on_the_results": {"notes": ["Where the asymmetry is near 1, Vzz's sign and axis say little.", "The remaining notes are on the crystal's structure and ground state.", "The electrons with a U may settle in several states, and this is the lowest that a search found in this cell.", "In our tests on oxides of tetravalent or pentavalent Cr, so narrow a gap in r²SCAN with a U was typically a quarter of HSE06's. So it may be several times too narrow, though the only one that we could set against measurement was too wide."]}, "run_times": {"this_property": ["r²SCAN+U single point with electric field gradients (20 atoms, 192 k-points, spin-polarised): 61 s on 16 vCPUs (Intel Xeon)."]}}